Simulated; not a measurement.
{"formula": "RhAl", "space_group": "Pm-3m", "property": "plasma frequency and Fermi velocity", "method": {"name": "r²SCAN", "program": "The DFT code and BoltzTraP2 26.3.1", "known_error": "In our tests on 28 metals, its plasma frequencies missed the measured ones by 13% in the median and were mostly too high, most of all in the magnets Fe and FeSn, at 1.7 and 2.6 times the measured."}, "notes": ["BoltzTraP2 interpolated the bands from 280 irreducible k-points. The sums over the Fermi surface are at 300 K, without spin–orbit coupling. The plasma frequency is Drude's, unscreened. All electrons are taken to have one mean free path λ, which isn't calculated. Correlations that make electrons heavier are left out."], "values": {"plasma_frequency_eV": 5.06, "rms_fermi_velocity_1e5_m_per_s": 7.73, "resistivity_times_mean_free_path_1e-16_ohm_m2": 17.3}, "structure": {"cell": {"a": 2.978}, "sites": [["Rh", "1a", 0, 0, 0], ["Al", "1b", 0.5, 0.5, 0.5]], "relaxed_in": "r²SCAN", "starting_structure": "a calculated one from the Materials Project"}, "ground_state": {"method": "r²SCAN", "program": "dft", "energy_above_hull_meV_per_atom": 0, "magnetic_order": "none"}, "run_times": {"this_property": ["r²SCAN single point with band energies, 3 runs (2 atoms, 13×13×13 k-mesh): from 1 s (bands at 110 k-points) to 2 s (bands at 320 k-points) on 4 vCPUs (AMD EPYC), summing to 5 s.", "BoltzTraP2, band interpolation and Boltzmann transport, 2 runs (2 atoms, 3 bands): 7 s (110 irreducible k-points) and 7 s (280 irreducible k-points) on 4 vCPUs (Intel Xeon).", "Together these used 76 vCPU-seconds."]}}